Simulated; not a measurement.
{"formula": "BaPt6Sb4", "space_group": "I-42m", "property": "Bader charges", "method": {"name": "r²SCAN, with Bader's analysis of the density", "program": "our DFT code", "known_error": "In our tests on over 100 crystals, our DFT code's and VASP's mean charges of an element differed by 0.01 e in the median, and by about 0.3 e at most, in perchlorates, where our DFT code's match a calculation with all the electrons."}, "notes": ["Sites are numbered by element in the order of the structure's list, and are given only where an element's atoms differ by 0.05 e or more.", "A Bader charge is not an oxidation state: in a salt it's usually smaller, and in an alloy it also counts how the atoms share the space.", "Our own script averages the atoms' charges, and gives any maximum of the density on a bond between two like atoms of a non-metal or metalloid to those atoms.", "Electrons between the atoms, as in an electride, count as an atom's unless the density has a maximum there.", "The values leave out spin–orbit coupling."], "structure": {"cell": {"a": 7.017, "c": 9.811}, "sites": [["Ba", "2a", 0, 0, 0], ["Pt", "4c", 0, 0.5, 0], ["Pt", "8i", 0.1627, 0.1627, 0.3849], ["Sb", "8i", 0.2059, 0.2059, 0.6583]], "relaxed_in": "r²SCAN", "starting_structure": "a calculated one from the Alexandria database"}, "values": {"mean_charges_e": {"Ba": 1.31, "Pt": -0.63, "Sb": 0.62}, "charges_of_unlike_sites_e": {"Pt1": -0.5, "Pt2": -0.69}, "mean_basin_volumes_Å3": {"Ba": 24.1, "Pt": 22.1, "Sb": 21.2}}, "ground_state": {"method": "r²SCAN", "program": "our DFT code", "energy_above_hull_meV_per_atom": 106, "magnetic_order": "none"}, "run_times": {"this_property": ["Our DFT code, r²SCAN single point with Bader charges (11 atoms, 7×7×7 k-mesh): 66 s on 4 vCPUs (Intel Xeon)."]}}